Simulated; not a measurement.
{"formula": "Rb2LiBaBr5", "space_group": "Cmc2_1", "property": "relaxed structure and formation energy", "method": {"name": "r²SCAN+rVV10", "program": "dft"}, "notes": ["A learned potential took the relaxation's first steps, and DFT finished it. No distortion of lower symmetry was looked for, except any that an order of spins or orbitals brings, so the crystal may be unstable against one.", "The hull is built from a list of measured and predicted phases of these elements, in the same method. Most of those were relaxed by a learned potential and then loosely by DFT, which in a few left the potential's cell as it was.", "A label such as Rb1 counts that element's sites, in the structure's order.", "The formation energy is relative to bcc Rb, bcc Li, bcc Ba and solid Br₂.", "Our list of phases has no other structure of this formula, so none was compared.", "The gap of a halide in r²SCAN+rVV10 is typically 25 to 35% too narrow, by our tests."], "structure": {"cell": {"a": 4.684, "b": 19.211, "c": 13.905}, "sites": [["Rb", "4a", 0, 0.1021, 0], ["Rb", "4a", 0, 0.1297, 0.3443], ["Li", "4a", 0, 0.4644, 0.2726], ["Ba", "4a", 0, 0.1882, 0.6505], ["Br", "4a", 0, 0.0238, 0.6945], ["Br", "4a", 0, 0.2859, 0.9978], ["Br", "4a", 0, 0.3271, 0.3095], ["Br", "4a", 0, 0.3504, 0.6713], ["Br", "4a", 0, 0.4833, 0.9328]], "relaxed_in": "r²SCAN+rVV10", "before_relaxation": {"source": "a calculated one from the Alexandria database", "space_group": "Cmc2_1", "cell": {"a": 4.747, "b": 19.956, "c": 14.794}, "sites": [["Rb", "4a", 0, 0.1007, 0], ["Rb", "4a", 0, 0.1222, 0.3323], ["Li", "4a", 0, 0.4527, 0.2584], ["Ba", "4a", 0, 0.1924, 0.641], ["Br", "4a", 0, 0.0318, 0.6806], ["Br", "4a", 0, 0.2928, 0.9932], ["Br", "4a", 0, 0.3224, 0.2909], ["Br", "4a", 0, 0.3504, 0.6633], ["Br", "4a", 0, 0.493, 0.9087]]}}, "values": {"formation_energy_eV_per_atom": -2.084, "energy_above_hull_meV_per_atom": 40, "cohesive_energy_eV_per_atom": 3.52, "band_gap_eV": 4.71, "gap_is_direct": true, "least_direct_gap_eV": 4.71, "density_g_per_cm3": 3.79, "volume_Å3_per_atom": 34.76, "magnetic_order": "none", "dimensions_of_bonding": 3, "is_polar": true, "nearest_neighbours_Å": {"Li–Br": 2.44, "Ba–Br": 3.13, "Rb–Br": 3.38}, "neighbours": {"Rb1": "8 Br at 3.40 to 3.79 Å [1 more Br at 4.51 Å]", "Rb2": "8 Br at 3.38 to 3.82 Å", "Li": "4 Br (1 at 2.44, 2 at 2.59 and 1 at 2.69 Å) [LiBr₄, with angles of 100, 103, 110 and 129°]", "Ba": "6 Br at 3.13 to 3.23 Å [BaBr₆ octahedron, angles 77 to 106°]", "Br1": "2 Li at 2.59 Å (129° apart), 1 Ba at 3.22 Å and 2 Rb at 3.61 and 3.63 Å", "Br2": "2 Ba at 3.20 Å (94° apart) and 3 Rb (1 at 3.53 and 2 at 3.56 Å)", "Br3": "1 Li at 2.69 Å, 2 Ba at 3.23 Å and 3 Rb (2 at 3.79 and 1 at 3.82 Å)", "Br4": "1 Ba at 3.13 Å and 4 Rb (2 at 3.38 and 2 at 3.46 Å)", "Br5": "1 Li at 2.44 Å and 4 Rb (2 at 3.40 and 2 at 3.42 Å)"}, "lowest_mixture_of_other_formulas": [{"formula": "Rb2LiBr3", "space_group": "Pnma", "share_of_atoms": 0.5, "formation_energy_eV_per_atom": -1.908, "structure_is_from": "Alexandria"}, {"formula": "RbBa2Br5", "space_group": "P2_1/c", "share_of_atoms": 0.444, "formation_energy_eV_per_atom": -2.416, "structure_is_from": "the Materials Project"}, {"formula": "LiBr", "space_group": "Fm-3m", "share_of_atoms": 0.056, "formation_energy_eV_per_atom": -1.736, "structure_is_from": "the Materials Project"}], "energy_above_that_mixture_meV_per_atom": 40}, "notes_on_the_results": {"notes": ["Through its 4 Br, Li shares edges with 2 Ba, and corners with 2 Li (Li–Br–Li 129°). Through its 6 Br, Ba shares edges with 2 Li and 2 Ba. That count leaves out Rb.", "No moments survive from a start with parallel spins.", "The band gap is direct, at the zone-boundary point k = (0, 1, 0). The valence bands are as high at Γ, to within 0.01 eV. Here k is in the reciprocal axes of the conventional cell."], "on_the_method": {"known_error": "On compounds with a large volume per atom in our tests, it missed measured formation enthalpies by 0.06 eV per atom and volumes by 1.7% on average. Its competing phases and elements may have used any of our builds. Put on one zero, their energies agreed within 0.13 meV per atom in nine of ten, but about one magnetic run in fifty ended in another state."}}, "run_times": {"relaxation_and_ground_state": ["The learned potential PET-MAD, first guess at the structure, which DFT may not use (18 atoms): 12 s on 4 vCPUs (Intel Xeon).", "r²SCAN+rVV10 single point (18 atoms, 20 k-points, spin-polarised): 43 s on 4 vCPUs (Intel Xeon).", "r²SCAN+rVV10 single point (18 atoms, 80 k-points): 19 s on 16 vCPUs (Intel Xeon).", "r²SCAN+rVV10 relaxation (18 atoms, 20 k-points, 8 steps): 28 s on 16 vCPUs (Intel Xeon).", "r²SCAN+rVV10 single point with band energies, 2 runs (18 atoms, 20 k-points): 12 s (bands at 54 k-points) and 13 s (bands at 10 k-points) on 16 vCPUs.", "Together these used 23 vCPU-minutes."]}}